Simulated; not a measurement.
{"formula": "RhPdPt2", "space_group": "P4/mmm", "property": "relaxed structure and formation energy", "method": {"name": "r²SCAN", "program": "dft", "known_error": "On alloys and other crystals with few anions or none in our tests, it missed measured formation enthalpies by 0.05 eV per atom and volumes by 1.5% on average. Its competing phases and elements may have used any of our builds. Put on one zero, their energies agreed within 0.13 meV per atom in nine of ten, but about one magnetic run in fifty ended in another state."}, "notes": ["A learned potential took the relaxation's first steps, and DFT finished it. No distortion of lower symmetry was looked for, except any that an order of spins or orbitals brings, so the crystal may be unstable against one.", "The values with spin–orbit coupling rest on a further run, with no atom moved and the spins started along c. All the others leave it out.", "The hull is built from a list of measured and predicted phases of these elements, in the same method. Most of those were relaxed by a learned potential and then loosely by DFT, which in a few left the potential's cell as it was.", "In our tests the cohesive energies of 22 transition metals missed by 0.4 eV per atom on average, and a compound carries its elements' errors in proportion.", "The states at the Fermi level are averaged over about 0.1 eV.", "The formation energy is relative to fcc Rh, fcc Pd (ferromagnetic in r²SCAN, unlike the real metal; the moments lower that metal by about 10 meV per Pd atom) and fcc Pt.", "Our list of phases has no other structure of this formula, so none was compared.", "The magnetic orders were compared without spin–orbit coupling, which is strong on Rh, and can change which is lowest.", "r²SCAN can give a metal moments that are too large, or that the real one lacks, and can choose the wrong order."], "values": {"formation_energy_eV_per_atom": -0.044, "energy_above_hull_meV_per_atom": 0, "cohesive_energy_eV_per_atom": 5.27, "band_gap_eV": 0.0, "states_at_fermi_level_per_eV_per_atom": 1.17, "unenhanced_sommerfeld_coefficient_mJ_per_K2_per_mol_of_atoms": 2.75, "density_g_per_cm3": 16.71, "volume_Å3_per_atom": 14.89, "magnetic_order": "ferromagnetic", "kind_of_order_is_decided_in_this_method": true, "net_moment_μB_per_formula_unit": 2.14, "formation_energy_with_spin_orbit_eV_per_atom": -0.047, "band_gap_with_spin_orbit_eV": 0.0, "states_at_fermi_level_with_spin_orbit_per_eV_per_atom": 1.26, "dimensions_of_bonding": 3, "is_polar": false, "nearest_neighbours_Å": {"Rh–Pt": 2.73, "Pd–Pd": 2.75}, "neighbours": {"Rh": "8 Pt at 2.73 Å and 4 Rh at 2.75 Å [cuboctahedron]", "Pd": "4 Pd at 2.75 Å and 8 Pt at 2.80 Å [cuboctahedron]", "Pt": "4 Rh at 2.73 Å, 4 Pt at 2.75 Å and 4 Pd at 2.80 Å [cuboctahedron]"}, "shortest_distances_of_other_pairs_Å": {"Rh–Pd": 3.94}, "lowest_mixture_of_other_formulas": [{"formula": "PdPt", "space_group": "R-3m", "share_of_atoms": 0.5, "formation_energy_eV_per_atom": -0.04, "structure_is_from": "the Materials Project"}, {"formula": "RhPt", "space_group": "I4_1/amd", "share_of_atoms": 0.5, "formation_energy_eV_per_atom": -0.029, "structure_is_from": "Alexandria"}], "energy_above_that_mixture_meV_per_atom": -9}, "structure": {"cell": {"a": 2.75, "c": 7.875}, "sites": [["Rh", "1a", 0, 0, 0], ["Pd", "1b", 0, 0, 0.5], ["Pt", "2h", 0.5, 0.5, 0.2436]], "relaxed_in": "r²SCAN", "before_relaxation": {"source": "a calculated one from the Alexandria database", "space_group": "P4/mmm", "cell": {"a": 2.78, "c": 7.855}, "sites": [["Rh", "1a", 0, 0, 0], ["Pd", "1b", 0, 0, 0.5], ["Pt", "2h", 0.5, 0.5, 0.2434]]}}, "run_times": {"relaxation_and_ground_state": ["The learned potential PET-MAD, first guess at the structure, which DFT may not use (4 atoms): 9 s on 4 vCPUs (Intel Xeon).", "r²SCAN single point, 10 runs: from 5 s (4 atoms, 128 k-points, spin-polarised) to 20 s (8 atoms, 392 k-points, spin-polarised, light settings) on 4 vCPUs (AMD EPYC), summing to 1.7 min.", "r²SCAN single point, 3 runs (spin-polarised): from 11 s (8 atoms, 400 k-points, light settings) to 24 s (8 atoms, 1,734 k-points) on 16 vCPUs (AMD EPYC), summing to 51 s.", "r²SCAN relaxation (4 atoms, 600 k-points, spin-polarised, 6 steps): 12 s on 4 vCPUs (AMD EPYC).", "r²SCAN relaxation, 2 runs (spin-polarised): 21 s (4 atoms, 3,468 k-points, 4 steps) and 26 s (8 atoms, 1,734 k-points, 5 steps) on 16 vCPUs (AMD EPYC).", "r²SCAN single point, 6 runs (8 atoms, spin-polarised, light settings): from 82 s (400 k-points) to 3.3 min (384 k-points) on 4 vCPUs (AMD EPYC), summing to 12 min.", "r²SCAN single point (8 atoms, 384 k-points, spin-polarised, light settings): 38 s on 16 vCPUs (AMD EPYC).", "r²SCAN single point with band energies (4 atoms, 3,468 k-points, bands at 328 k-points, spin-polarised): 16 s on 16 vCPUs (AMD EPYC).", "r²SCAN single point with density of states (4 atoms, 2,250 k-points, spin-polarised): 32 s on 4 vCPUs (AMD EPYC).", "r²SCAN+SOC single point with density of states (4 atoms, 2,250 k-points): 25 s on 16 vCPUs (AMD EPYC).", "Together these used 1.8 vCPU-hours."]}}